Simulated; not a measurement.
{"formula": "Ba3Te2S", "space_group": "Immm", "property": "refractive index and optical absorption", "method": {"name": "r²SCAN+rVV10 by independent particles, moved to HSE06's gap, without excitons, local fields, phonons or spin–orbit coupling", "program": "dft", "known_error": "In our tests on 54 crystals with direct gaps over 1.2 eV, it missed the refractive index measured below the gap by 3% on average, while Abbe numbers were about a quarter too high, and absorption near the edge was often only half the measured."}, "notes": ["If p, d or f levels of Te form a band edge, spin–orbit coupling mixes them, which can brighten a weak or forbidden transition, though not one that parity forbids, and can shrink the spread between polarisations.", "The onsets share the error of HSE06's gap. In our tests on 150 semiconductors to which it gave 1 to 4 eV, HSE06 missed the measured gap by 0.3 eV on average, and was up to about 1 eV too narrow in ionic ones.", "Coordinates of k are in the reciprocal axes of the conventional cell.", "The remaining notes are on the crystal's structure and ground state.", "The gap in r²SCAN+rVV10 is typically 20 to 30% too narrow, by our tests.", "With spin–orbit coupling a gap in r²SCAN+rVV10 is usually too narrow, so it needn't be nearer the real one than the gap without."], "caution": "Some of these results are doubtful; see the notes after them.", "values": {"refractive_index_at_long_wavelengths": 2.27, "electronic_permittivity": 5.17, "refractive_index_at_589_nm": 2.46, "refractive_index_at_589_nm_by_polarisation": {"along a": 2.46, "along b": 2.45, "along c": 2.47}, "birefringence_at_long_wavelengths": 0.011, "birefringence_at_589_nm": 0.015, "abbe_number": null, "onset_of_direct_absorption_at_1_per_μm_eV": 2.68, "onset_above_band_gap_eV": 0.38, "onset_of_direct_absorption_at_10_per_μm_eV": 2.95, "direct_absorption_at_589_nm_per_μm": 0, "efficiency_of_an_ideal_solar_cell_0.5_μm_thick_by_direct_absorption_percent": 7.8}, "structure": {"cell": {"a": 4.781, "b": 6.851, "c": 14.483}, "sites": [["Ba", "2a", 0, 0, 0], ["Ba", "4i", 0, 0, 0.3485], ["Te", "4j", 0.5, 0, 0.1707], ["S", "2d", 0.5, 0, 0.5]], "relaxed_in": "r²SCAN+rVV10", "starting_structure": "a calculated one from the Alexandria database"}, "ground_state": {"method": "r²SCAN+rVV10", "program": "dft", "energy_above_hull_meV_per_atom": 40, "magnetic_order": "none"}, "notes_on_the_results": {"notes": ["Every transition is moved up by 0.44 eV, which makes the least direct gap 2.59 eV, as in HSE06. The band gap in HSE06 is 2.30 eV, and without phonons nothing is absorbed between the two.", "The transition across r²SCAN+rVV10's least direct gap, at the zone-boundary point k = (0, 0, 1), is forbidden or nearly so: its Kane energy 2|p|²/m is under 0.01 eV. The first transition at that point whose mean Kane energy is 1 eV or more lies 0.08 eV higher.", "Some polarisation reaches 1 per μm at 2.67 eV, and at 2.77 eV all of them do, a spread of 0.11 eV. By axis, it is first reached at 2.67 eV along a, 2.77 eV along b and 2.68 eV along c.", "Up to 10 eV, the mean ε₂, smoothed by 0.1 eV, has a peak of 8.1 at 6.2 eV.", "The mean index rises by 0.2224 from 656 to 486 nm, for an Abbe number of 6.6, which doesn't count, since the crystal absorbs at or near those wavelengths.", "Sunlight (AM1.5G) offers 8.9 mA/cm² above the band gap of 2.30 eV, of which a film 500 nm thick on a mirror, with no reflection at its front, absorbs 4.3 by direct transitions. With only the radiative loss of a perfect absorber with that gap, a film's efficiency would be 7.8%.", "Spin–orbit coupling, which is left out, narrows the least direct gap by 0.12 eV, and may move the onsets by as much.", "The remaining notes are on the crystal's structure and ground state.", "Another structure of this formula, one from OQMD in space group P-3m1, lies 12 meV per atom below the crystal."]}, "run_times": {"this_property": ["HSE06 single point with band energies, 2 runs (6 atoms, 48 k-points): 12 s (bands at 1 k-point) and 17 s (bands at 2 k-points) on 16 vCPUs (AMD EPYC).", "r²SCAN+rVV10 single point with independent-particle optics (6 atoms, 64 k-points, 32-point k-mesh for the optics, 90 bands, k·p interpolation between the k-points): 36 s on 4 vCPUs (AMD EPYC).", "r²SCAN+rVV10 single point with independent-particle optics (6 atoms, 64 k-points, 1 k-point for the optics, 29 empty bands): 21 s on 4 vCPUs (AMD EPYC).", "Together these used 12 vCPU-minutes."]}}